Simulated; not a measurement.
{"series": "Core levels after adsorption of the β-diketones on bare cubic TaN(100), distorted", "what_changes": "the end groups", "about": "These values are gathered from the members' own records, and the series may have further members that aren't given here. A pair of members is compared in the methods that have both. The methods disagree on it if two put it in opposite orders, each by more than any stated margin, and it's otherwise too close to tell if one is within that margin. Signs are counted likewise. A percentage is null where the mean size is within the margin. Agreement between methods doesn't show that they're right.", "quantities": [{"quantity": "O 1s binding energy from the Fermi level, in eV", "methods_and_checks": ["Plane-wave PAW DFT in VASP 6.6.1, as the difference of total energies with and without a core hole, corrected on a surface for the hole's periodic images. Each functional takes the same structure, which r²SCAN+rVV10 in our DFT code relaxed, mostly from a learned potential's proposal. Each element's binding energies are tied to one measured line, so the functionals' agreement on their size shows little, and it's their changes between members that test them. The runs have a frozen core, and on our test molecules r²SCAN's 2p shifts of Al, Si, P and S were on average 6 to 7% larger than all-electron PySCF's, by up to 0.6 eV, and some metals' were off by as large a share or more. A small shift whose initial- and final-state parts nearly cancel can be off by a larger one. A member with unlike atoms of an element gives the sort that its note names. Unless the quantity names an element, that atom can be of another element from one member to the next, as the one that binds comes first. Outside metals each face has its own zero, its vacuum level, so a change of binding energy between faces includes that of their potentials, and spectra wouldn't show it as it stands. Members can differ in their site and coverage, and their own records have the known errors."], "members": [{"member": "Hacac", "note": "1s of O in Hacac, bonded to H and C, and to Ta of the surface; its own record has a doubt; its sort is unchecked against measurements. Here the slab is probably too thin or too distorted, so Ta's lines may be off by 0.8 eV, which can be most of a shift, and others are less sure.", "r²SCAN": 533.15, "RPBE": 533.08, "PBEsol": 533.12}, {"member": "Hhfac", "note": "1s of O in Hhfac, bonded to C, and to Ta of the surface; its own record has a doubt; its sort is unchecked against measurements. Here the slab is probably too thin or too distorted, so Ta's lines may be off by 0.8 eV, which can be most of a shift, and others are less sure.", "r²SCAN": 532.01, "RPBE": 531.9, "PBEsol": 532.02}], "agreement": {"margin": 0.1, "all methods": {"on_each_member's_sign": {"agree": 2, "disagree": 0}, "on_each_pair's_order": {"agree": 1, "disagree": 0}}, "RPBE against r²SCAN": {"on_each_member's_sign": {"agree": 2, "disagree": 0}, "on_each_pair's_order": {"agree": 1, "disagree": 0}, "mean_difference": -0.09, "mean_absolute_difference_as_percent_of_the_mean_size": 0.0, "mean_absolute_difference_in_changes_between_members_as_percent_of_their_mean_size": 3.5}, "PBEsol against r²SCAN": {"on_each_member's_sign": {"agree": 2, "disagree": 0}, "on_each_pair's_order": {"agree": 1, "disagree": 0}, "mean_difference": -0.01, "mean_absolute_difference_as_percent_of_the_mean_size": 0.0, "mean_absolute_difference_in_changes_between_members_as_percent_of_their_mean_size": 3.5}}}, {"quantity": "shift of the named atom's line from the free molecule's, in eV", "methods_and_checks": ["Plane-wave PAW DFT in VASP 6.6.1, as the difference of total energies with and without a core hole, corrected on a surface for the hole's periodic images. Each functional takes the same structure, which r²SCAN+rVV10 in our DFT code relaxed, mostly from a learned potential's proposal. Each element's binding energies are tied to one measured line, so the functionals' agreement on their size shows little, and it's their changes between members that test them. The runs have a frozen core, and on our test molecules r²SCAN's 2p shifts of Al, Si, P and S were on average 6 to 7% larger than all-electron PySCF's, by up to 0.6 eV, and some metals' were off by as large a share or more. A small shift whose initial- and final-state parts nearly cancel can be off by a larger one. A member with unlike atoms of an element gives the sort that its note names. Unless the quantity names an element, that atom can be of another element from one member to the next, as the one that binds comes first. Outside metals each face has its own zero, its vacuum level, so a change of binding energy between faces includes that of their potentials, and spectra wouldn't show it as it stands. Members can differ in their site and coverage, and their own records have the known errors."], "members": [{"member": "Hacac", "note": "1s of O in Hacac, bonded to H and C, and to Ta of the surface; counted from free Hacac's O bonded to H and C; its own record has a doubt; its sort is unchecked against measurements. Here the slab is probably too thin or too distorted, so Ta's lines may be off by 0.8 eV, which can be most of a shift, and others are less sure.", "r²SCAN": -2.26, "RPBE": -2.31, "PBEsol": -2.11}, {"member": "Hhfac", "note": "1s of O in Hhfac, bonded to C, and to Ta of the surface; counted from free Hhfac's O bonded to C; its own record has a doubt; its sort is unchecked against measurements. Here the slab is probably too thin or too distorted, so Ta's lines may be off by 0.8 eV, which can be most of a shift, and others are less sure.", "PBEsol": -3.43}]}, {"quantity": "C 1s binding energy from the Fermi level, in eV", "methods_and_checks": ["Plane-wave PAW DFT in VASP 6.6.1, as the difference of total energies with and without a core hole, corrected on a surface for the hole's periodic images. Each functional takes the same structure, which r²SCAN+rVV10 in our DFT code relaxed, mostly from a learned potential's proposal. Each element's binding energies are tied to one measured line, so the functionals' agreement on their size shows little, and it's their changes between members that test them. The runs have a frozen core, and on our test molecules r²SCAN's 2p shifts of Al, Si, P and S were on average 6 to 7% larger than all-electron PySCF's, by up to 0.6 eV, and some metals' were off by as large a share or more. A small shift whose initial- and final-state parts nearly cancel can be off by a larger one. A member with unlike atoms of an element gives the sort that its note names. Unless the quantity names an element, that atom can be of another element from one member to the next, as the one that binds comes first. Outside metals each face has its own zero, its vacuum level, so a change of binding energy between faces includes that of their potentials, and spectra wouldn't show it as it stands. Members can differ in their site and coverage, and their own records have the known errors."], "members": [{"member": "Hacac", "note": "1s of C in Hacac, bonded to 2 C and O, and to Ta of the surface; its own record has a doubt; its sort is unchecked against measurements. Here the slab is probably too thin or too distorted, so Ta's lines may be off by 0.8 eV, which can be most of a shift, and others are less sure.", "r²SCAN": 285.78, "RPBE": 285.72, "PBEsol": 285.82}, {"member": "Hhfac", "note": "1s of C in Hhfac, bonded to 2 C and O, and to Ta of the surface; its own record has a doubt; its sort is unchecked against measurements. Here the slab is probably too thin or too distorted, so Ta's lines may be off by 0.8 eV, which can be most of a shift, and others are less sure.", "r²SCAN": 286.4, "RPBE": 286.29, "PBEsol": 286.39}], "agreement": {"margin": 0.1, "all methods": {"on_each_member's_sign": {"agree": 2, "disagree": 0}, "on_each_pair's_order": {"agree": 1, "disagree": 0}}, "RPBE against r²SCAN": {"on_each_member's_sign": {"agree": 2, "disagree": 0}, "on_each_pair's_order": {"agree": 1, "disagree": 0}, "mean_difference": -0.085, "mean_absolute_difference_as_percent_of_the_mean_size": 0.0, "mean_absolute_difference_in_changes_between_members_as_percent_of_their_mean_size": 8.1}, "PBEsol against r²SCAN": {"on_each_member's_sign": {"agree": 2, "disagree": 0}, "on_each_pair's_order": {"agree": 1, "disagree": 0}, "mean_difference": 0.015, "mean_absolute_difference_as_percent_of_the_mean_size": 0.0, "mean_absolute_difference_in_changes_between_members_as_percent_of_their_mean_size": 8.1}}}, {"quantity": "shift from the substrate's own line, of a surface atom that the species has changed, in eV", "methods_and_checks": ["Plane-wave PAW DFT in VASP 6.6.1, as the difference of total energies with and without a core hole, corrected on a surface for the hole's periodic images. Each functional takes the same structure, which r²SCAN+rVV10 in our DFT code relaxed, mostly from a learned potential's proposal. Each element's binding energies are tied to one measured line, so the functionals' agreement on their size shows little, and it's their changes between members that test them. The runs have a frozen core, and on our test molecules r²SCAN's 2p shifts of Al, Si, P and S were on average 6 to 7% larger than all-electron PySCF's, by up to 0.6 eV, and some metals' were off by as large a share or more. A small shift whose initial- and final-state parts nearly cancel can be off by a larger one. A member with unlike atoms of an element gives the sort that its note names. Unless the quantity names an element, that atom can be of another element from one member to the next, as the one that binds comes first. Outside metals each face has its own zero, its vacuum level, so a change of binding energy between faces includes that of their potentials, and spectra wouldn't show it as it stands. Members can differ in their site and coverage, and their own records have the known errors."], "members": [{"member": "Hacac", "note": "4f7/2 of surface Ta bonded to 5 N, and to O of the species; its own record has a doubt; its sort is unchecked against measurements. Here the slab is probably too thin or too distorted, so Ta's lines may be off by 0.8 eV, which can be most of a shift, and others are less sure.", "r²SCAN": 0.1, "RPBE": 0.05, "PBEsol": 0.04}, {"member": "Hhfac", "note": "4f7/2 of surface Ta bonded to 5 N, and to O of the species; its own record has a doubt; its sort is unchecked against measurements. Here the slab is probably too thin or too distorted, so Ta's lines may be off by 0.8 eV, which can be most of a shift, and others are less sure.", "r²SCAN": 0.06, "RPBE": 0.01, "PBEsol": 0.0}], "agreement": {"margin": 0.1, "all methods": {"on_each_member's_sign": {"agree": 0, "disagree": 0, "too_close_to_tell": 2}, "on_each_pair's_order": {"agree": 0, "disagree": 0, "too_close_to_tell": 1}}, "RPBE against r²SCAN": {"on_each_member's_sign": {"agree": 0, "disagree": 0, "too_close_to_tell": 2}, "on_each_pair's_order": {"agree": 0, "disagree": 0, "too_close_to_tell": 1}, "mean_difference": -0.05, "mean_absolute_difference_as_percent_of_the_mean_size": null, "mean_absolute_difference_in_changes_between_members_as_percent_of_their_mean_size": null}, "PBEsol against r²SCAN": {"on_each_member's_sign": {"agree": 0, "disagree": 0, "too_close_to_tell": 2}, "on_each_pair's_order": {"agree": 0, "disagree": 0, "too_close_to_tell": 1}, "mean_difference": -0.06, "mean_absolute_difference_as_percent_of_the_mean_size": null, "mean_absolute_difference_in_changes_between_members_as_percent_of_their_mean_size": null}}}]}